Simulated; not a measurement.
{"formula": "C7H8CdN4O5S", "space_group": "P2_1", "property": "electric field gradients and quadrupole couplings", "method": {"name": "r²SCAN+rVV10", "program": "dft", "known_error": "In our tests on 74 crystals, 83 quadrupole couplings of various elements lay typically 10% from the measured ones, and within 25% four times in five, though small ones can be far off."}, "notes": ["The gradients are for atoms at rest. Vzz is the tensor's principal value of largest size. A coupling is the size of eQVzz/h, for the isotope's tabulated quadrupole moment Q (Stone, IAEA, INDC(NDS)-0833, 2021). A site's number counts its element's sites in the structure's order.", "Our tests had no ²H, and no ¹⁴N in a molecule. Where water or a CH₃, NH₃ or NH₄ group turns, a measured coupling is an average, and can be far smaller.", "The remaining notes are on the crystal's structure and ground state.", "The gap in r²SCAN+rVV10 is typically 20 to 30% too narrow, by our tests."], "caution": "Some of these results are doubtful; see the notes after them.", "structure": {"cell": {"a": 5.376, "b": 18.175, "c": 5.497, "beta": 104.32}, "sites": [["Cd", "2a", 0.1347, -0.0016, 0.1975], ["C", "2a", 0.0936, 0.3581, 0.5416], ["C", "2a", 0.093, 0.1696, 0.2964], ["C", "2a", 0.1325, 0.2451, 0.2965], ["C", "2a", 0.1829, 0.7719, 0.4512], ["C", "2a", 0.2776, 0.2751, 0.144], ["C", "2a", 0.3291, 0.1522, 0.0043], ["C", "2a", 0.3789, 0.2271, -0.0028], ["O", "2a", -0.0083, 0.0289, 0.5534], ["O", "2a", 0.2321, 0.503, 0.1258], ["O", "2a", 0.3404, 0.6124, 0.3874], ["O", "2a", 0.3131, 0.945, 0.9015], ["O", "2a", 0.4522, 0.4898, 0.5605], ["N", "2a", 0.0229, 0.2894, 0.4543], ["N", "2a", 0.0608, 0.8808, 0.3232], ["N", "2a", 0.1878, 0.1243, 0.1514], ["N", "2a", 0.2374, 0.8263, 0.3186], ["H", "2a", -0.0136, 0.1446, 0.4181], ["H", "2a", 0.2562, 0.3884, 0.5109], ["H", "2a", 0.3123, 0.3338, 0.1395], ["H", "2a", 0.2794, 0.7194, 0.4796], ["H", "2a", 0.2083, 0.9686, 0.7504], ["H", "2a", 0.4059, 0.1141, 0.8901], ["H", "2a", 0.4972, 0.2482, 0.8793], ["H", "2a", 0.5126, 0.4632, 0.0892], ["S", "2a", 0.2626, 0.5356, 0.3826]], "relaxed_in": "r²SCAN+rVV10", "starting_structure": "a measured one from the Crystallography Open Database"}, "values": {"sites": {"Cd": {"Vzz_1e21_V_per_m2": -7.17, "asymmetry": 0.36}, "C1": {"Vzz_1e21_V_per_m2": -2.82, "asymmetry": 0.1}, "C2": {"Vzz_1e21_V_per_m2": 2.89, "asymmetry": 0.83}, "C3": {"Vzz_1e21_V_per_m2": -3.04, "asymmetry": 0.39}, "C4": {"Vzz_1e21_V_per_m2": -2.93, "asymmetry": 0.09}, "C5": {"Vzz_1e21_V_per_m2": 3.44, "asymmetry": 0.21}, "C6": {"Vzz_1e21_V_per_m2": 3.29, "asymmetry": 0.84}, "C7": {"Vzz_1e21_V_per_m2": 3.14, "asymmetry": 0.13}, "O1": {"Vzz_1e21_V_per_m2": 14.0, "asymmetry": 0.18, "isotope": "17O", "quadrupole_coupling_size_MHz": 8.67, "highest_NQR_line_MHz": 2.58}, "O2": {"Vzz_1e21_V_per_m2": 14.0, "asymmetry": 0.26, "isotope": "17O", "quadrupole_coupling_size_MHz": 8.65, "highest_NQR_line_MHz": 2.56}, "O3": {"Vzz_1e21_V_per_m2": 12.9, "asymmetry": 0.06, "isotope": "17O", "quadrupole_coupling_size_MHz": 7.96, "highest_NQR_line_MHz": 2.38}, "O4": {"Vzz_1e21_V_per_m2": -11.2, "asymmetry": 0.94, "isotope": "17O", "quadrupole_coupling_size_MHz": 6.94, "highest_NQR_line_MHz": 1.86}, "O5": {"Vzz_1e21_V_per_m2": 13.8, "asymmetry": 0.09, "isotope": "17O", "quadrupole_coupling_size_MHz": 8.56, "highest_NQR_line_MHz": 2.57}, "N1": {"Vzz_1e21_V_per_m2": -4.8, "asymmetry": 0.24, "Vzz_axis": "at 88° to its shortest bond (to C)", "isotope": "14N", "quadrupole_coupling_size_MHz": 2.37, "highest_NQR_line_MHz": 1.92}, "N2": {"Vzz_1e21_V_per_m2": -6.83, "asymmetry": 0.81, "Vzz_axis": "at 40° to its shortest bond (to C)", "isotope": "14N", "quadrupole_coupling_size_MHz": 3.38, "highest_NQR_line_MHz": 3.22}, "N3": {"Vzz_1e21_V_per_m2": -7.2, "asymmetry": 0.22, "Vzz_axis": "at 61° to its shortest bond (to C)", "isotope": "14N", "quadrupole_coupling_size_MHz": 3.56, "highest_NQR_line_MHz": 2.86}, "N4": {"Vzz_1e21_V_per_m2": -9.49, "asymmetry": 0.46, "Vzz_axis": "at 38° to its shortest bond (to C)", "isotope": "14N", "quadrupole_coupling_size_MHz": 4.69, "highest_NQR_line_MHz": 4.05}, "H1": {"Vzz_1e21_V_per_m2": 2.67, "asymmetry": 0.1, "isotope": "2H", "quadrupole_coupling_size_MHz": 0.185, "highest_NQR_line_MHz": 0.143}, "H2": {"Vzz_1e21_V_per_m2": 2.66, "asymmetry": 0.09, "isotope": "2H", "quadrupole_coupling_size_MHz": 0.184, "highest_NQR_line_MHz": 0.142}, "H3": {"Vzz_1e21_V_per_m2": 2.79, "asymmetry": 0.06, "isotope": "2H", "quadrupole_coupling_size_MHz": 0.193, "highest_NQR_line_MHz": 0.148}, "H4": {"Vzz_1e21_V_per_m2": 2.66, "asymmetry": 0.12, "isotope": "2H", "quadrupole_coupling_size_MHz": 0.184, "highest_NQR_line_MHz": 0.143}, "H5": {"Vzz_1e21_V_per_m2": 3.49, "asymmetry": 0.11, "isotope": "2H", "quadrupole_coupling_size_MHz": 0.241, "highest_NQR_line_MHz": 0.188}, "H6": {"Vzz_1e21_V_per_m2": 2.73, "asymmetry": 0.07, "isotope": "2H", "quadrupole_coupling_size_MHz": 0.189, "highest_NQR_line_MHz": 0.145}, "H7": {"Vzz_1e21_V_per_m2": 2.79, "asymmetry": 0.04, "isotope": "2H", "quadrupole_coupling_size_MHz": 0.193, "highest_NQR_line_MHz": 0.147}, "H8": {"Vzz_1e21_V_per_m2": 3.32, "asymmetry": 0.11, "isotope": "2H", "quadrupole_coupling_size_MHz": 0.23, "highest_NQR_line_MHz": 0.179}, "S": {"Vzz_1e21_V_per_m2": -2.11, "asymmetry": 0.49, "isotope": "33S", "quadrupole_coupling_size_MHz": 3.54, "highest_NQR_line_MHz": 1.84}}}, "ground_state": {"method": "r²SCAN+rVV10", "program": "dft", "energy_above_hull_meV_per_atom": 221, "magnetic_order": "none"}, "notes_on_the_results": {"notes": ["By Löwdin's projections, N2's p orbital along the axis of Vzz holds 1.53 electrons, and the two across it 1.16 each on average; N3's p orbital along the axis of Vzz holds 1.59 electrons, and the two across it 1.18 each on average; N4's p orbital along the axis of Vzz holds 1.55 electrons, and the two across it 1.10 each on average. These counts move charge from anions to cations, so they compare only between sites with like neighbours, and to about 0.03 electron. In our tests such counts followed large changes of a gradient, but not always those of about 10%.", "Where the asymmetry is near 1, Vzz's sign and axis say little.", "The remaining notes are on the crystal's structure and ground state.", "The crystal's relaxation moved far from the starting structure."]}, "run_times": {"this_property": ["r²SCAN+rVV10 single point with electric field gradients (52 atoms, 70 k-points): 32 s on 16 vCPUs (AMD EPYC).", "r²SCAN+rVV10 single point (52 atoms, 70 k-points): 60 s on 16 vCPUs (AMD EPYC).", "Together these used 25 vCPU-minutes."]}}